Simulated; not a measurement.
{"formula": "Sr3Ta2O8", "space_group": "C2/c", "property": "relaxed structure and formation energy", "method": {"name": "r²SCAN", "program": "dft", "known_error": "On oxides and halides in our tests, it missed measured formation enthalpies by 0.07 eV per atom and volumes by 1% on average. Its competing phases and elements may have used one too. Put on one zero, their energies agreed within 0.13 meV per atom in nine of ten, but about one magnetic run in fifty ended in another state."}, "notes": ["The values with spin–orbit coupling rest on a further run, with no atom moved. All the others leave it out.", "The hull is built from a list of measured and predicted phases of these elements, in the same method. Most of those were relaxed by a learned potential and then loosely by DFT, which in a few left the potential's cell as it was.", "In our tests the cohesive energies of 22 transition metals missed by 0.4 eV per atom on average, and a compound carries its elements' errors in proportion.", "A label such as Sr1 counts that element's sites, in the structure's order.", "The formation energy is relative to fcc Sr (ferromagnetic in r²SCAN, unlike the real metal; the moments lower that metal by about 8 meV per Sr atom), bcc Ta and O₂ molecules.", "In a wide-gap oxide of Ti, V, Nb, Ta, Mo or W, the gap in r²SCAN is typically 0 to 15% below the measured edge of absorption, by our tests."], "caution": "Some of these results are doubtful; see the notes after them.", "values": {"formation_energy_eV_per_atom": -3.241, "energy_above_hull_meV_per_atom": 68, "cohesive_energy_eV_per_atom": 6.63, "band_gap_eV": 4.46, "gap_is_direct": true, "least_direct_gap_eV": 4.46, "density_g_per_cm3": 6.29, "volume_Å3_per_atom": 15.3, "magnetic_order": "none", "formation_energy_with_spin_orbit_eV_per_atom": -3.238, "band_gap_with_spin_orbit_eV": 4.44, "least_direct_gap_with_spin_orbit_eV": 4.44, "dimensions_of_bonding": 3, "is_polar": false, "nearest_neighbours_Å": {"Ta–O": 1.88, "Sr–O": 2.38}, "neighbours": {"Sr1": "6 O (2 at 2.40, 2 at 2.51 and 2 at 2.55 Å)", "Sr2": "7 O at 2.38 to 2.70 Å", "Ta": "6 O at 1.88 to 2.12 Å", "O1 and O3": "2 Ta at 2.04 to 2.12 Å (101 to 110° apart) and 2 Sr at 2.38 to 2.63 Å", "O2 and O4": "1 Ta at 1.88 to 1.91 Å and 3 Sr at 2.50 to 2.70 Å"}, "shortest_distances_of_other_pairs_Å": {"Ta–Ta": 3.2, "Sr–Ta": 3.55, "Sr–Sr": 3.59}, "lowest_mixture_of_other_formulas": [{"formula": "Sr5Ta4O15", "space_group": "P-3c1", "share_of_atoms": 0.615, "formation_energy_eV_per_atom": -3.329, "structure_is_from": "the Materials Project"}, {"formula": "Sr4Ta2O9", "space_group": "P2_1/c", "share_of_atoms": 0.385, "formation_energy_eV_per_atom": -3.276, "structure_is_from": "Alexandria"}], "energy_above_that_mixture_meV_per_atom": 68}, "structure": {"cell": {"a": 9.883, "b": 9.081, "c": 9.608, "beta": 112.71}, "sites": [["Sr", "4e", 0, 0.2392, 0.25], ["Sr", "8f", 0.1845, 0.0535, 0.0028], ["Ta", "8f", 0.0669, 0.3571, 0.6227], ["O", "8f", -0.0468, 0.4498, 0.0867], ["O", "8f", 0.0554, 0.1774, 0.521], ["O", "8f", 0.1199, 0.2914, 0.846], ["O", "8f", 0.231, 0.0882, 0.2969]], "relaxed_in": "r²SCAN", "before_relaxation": {"source": "a calculated one from the Materials Project", "space_group": "C2/c", "cell": {"a": 10.513, "b": 9.209, "c": 9.436, "beta": 112.96}, "sites": [["Sr", "4e", 0, 0.2235, 0.25], ["Sr", "8f", 0.1758, 0.0613, 0.0032], ["Ta", "8f", 0.0692, 0.3602, 0.6197], ["O", "8f", 0.0233, 0.4221, 0.1076], ["O", "8f", 0.0566, 0.1661, 0.5354], ["O", "8f", 0.1161, 0.3188, 0.8513], ["O", "8f", 0.2363, 0.1025, 0.3205]]}}, "notes_on_the_results": {"notes": ["DFT reaches this structure both by itself and after a learned potential has taken the relaxation's first steps. No distortion of lower symmetry was looked for, except any that an order of spins or orbitals brings, so the crystal may be unstable against one.", "The crystal's relaxation moved far from the starting structure.", "Through its 6 O, Sr1 shares edges with 4 Sr and 2 Ta, and corners with 2 Sr (Sr–O–Sr 114°) and 4 Ta. Through its 7 O, Sr2 shares edges with 4 Sr and 4 Ta, and corners with 3 Sr and 2 Ta. Through its 6 O, Ta shares edges with 5 Sr and 2 Ta, and corners with 4 Sr.", "No moments survive from a start with parallel spins.", "The band gap is direct, at a point near k = (0, 0.42, 0). The valence bands are as high at Γ, to within 0.01 eV. Here k is in the reciprocal axes of the conventional cell."]}, "run_times": {"relaxation_and_ground_state": ["The learned potential PET-MAD, first guess at the structure, which DFT may not use (26 atoms): 11 s on 4 vCPUs (Intel Xeon).", "r²SCAN single point, 2 runs (26 atoms, 30 k-points, spin-polarised): 8 to 11 s each on 16 vCPUs (AMD EPYC).", "r²SCAN single point, 2 runs (26 atoms): 7 s (18 k-points) and 45 s (96 k-points) on 4 vCPUs.", "r²SCAN relaxation, 2 runs (26 atoms): 13 s (30 k-points, 6 steps) and 14 s (18 k-points, 9 steps) on 16 vCPUs (AMD EPYC).", "r²SCAN relaxation (26 atoms, 18 k-points, 2 steps): 8 s on 4 vCPUs (AMD EPYC 9R45).", "r²SCAN single point with band energies, 2 runs (26 atoms, 30 k-points): 10 s (bands at 15 k-points) and 11 s (bands at 73 k-points) on 16 vCPUs (AMD EPYC).", "r²SCAN+SOC single point with band energies (26 atoms, 18 k-points, bands at 12 k-points): 19 s on 16 vCPUs (AMD EPYC).", "Together these used 28 vCPU-minutes."]}}